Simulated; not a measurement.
{"formula": "Ba2ZnIn2", "space_group": "C2/m", "property": "orbital make-up of the electronic states", "method": {"name": "r²SCAN, with Löwdin's projections of the states", "program": "our DFT code", "known_error": "In our tests on 61 crystals, our DFT code and VASP agreed within 0.05 eV on a centre and 1 point on a share nine times in ten, but another choice of orbitals often changes a share by 10 to 60% of itself, and typically moves a centre by 0.1 eV, or by 0.3 for an early metal's d and 0.7 for a metal's p."}, "notes": ["Our DFT code projects the states on free atoms' orbitals, made orthogonal by Löwdin's method, and our own script averages over energy, so counts and shares are approximate.", "A shell's centre is the mean energy of the middle 80% of its filled states, over all its element's atoms, and its marks are the means around their 10% and 90% points. Its count includes its share of the bonds, so a formally empty shell has one too.", "In our tests against measurement (in arXiv:1505.05245 and arXiv:2007.11150), r²SCAN put the d states of Zn and Cd 1.6 to 3.2 eV too high.", "Energies are from the Fermi level, and states are counted down to −17 eV. A shell may have gaps between its marks, so its centre is a mean and needn't be a level. Weight in a distant band can pull a mark far out, and the centre too.", "Densities of states are of both spins, and are converged to about 5%, except beside narrow peaks and in dips. Those at the Fermi level are averaged over about 0.1 eV, so beside a steep edge they take in its tail.", "The rest of the states lies in shells that aren't named, such as most elements' outer s, or in no orbital, as between the atoms. Most metals' empty p shells aren't projected on, so their neighbours' counts and shares take in part of that weight.", "The empty d shell of Ba is projected on for the shares, and not for the counts.", "The d shell of Ba is wide enough to take in part of the neighbours' states, so its weight at the Fermi level can be too high.", "These states are calculated without spin–orbit coupling, which would split Ba 5p and In 5p."], "values": {"filled_shells": {"Ba 5p": {"electrons_per_atom": 6.0, "centre_eV": -14.0, "lower_mark_eV": -14.4, "upper_mark_eV": -13.8}, "Zn 3d": {"electrons_per_atom": 10.0, "centre_eV": -7.14, "lower_mark_eV": -7.2, "upper_mark_eV": -7.1}, "In 5s": {"electrons_per_atom": 1.5, "centre_eV": -5.14, "lower_mark_eV": -6.9, "upper_mark_eV": -2.3}, "In 5p": {"electrons_per_atom": 3.0, "centre_eV": -1.42, "lower_mark_eV": -5.8, "upper_mark_eV": -0.2}}, "states_at_the_fermi_level_per_eV_per_atom": 0.68, "mean_states_per_eV_per_atom_in_ranges_from_the_fermi_level": {"−1.5 to 0 eV": 0.71, "−0.3 to 0 eV": 0.82, "0 to 0.3 eV": 0.67, "0 to 1.5 eV": 0.57}, "shares_at_the_fermi_level_percent": {"In 5p": 48, "Ba 5d": 41, "In 5s": 1, "the rest": 9}, "states_at_the_fermi_level_per_eV_per_atom_of_its_element": {"Ba 5d": 0.71, "Zn 3d": 0.009, "In 5s": 0.022, "In 5p": 0.82}}, "structure": {"cell": {"a": 11.926, "b": 5.219, "c": 12.247, "beta": 116.93}, "sites": [["Ba", "4i", 0.0883, 0, 0.3834], ["Ba", "4i", 0.3177, 0, 0.8361], ["Zn", "4i", 0.3671, 0, 0.1452], ["In", "4i", 0.0918, 0, 0.9459], ["In", "4i", 0.387, 0, 0.3842]], "relaxed_in": "r²SCAN", "starting_structure": "a calculated one from the Alexandria database"}, "ground_state": {"method": "r²SCAN", "program": "our DFT code", "energy_above_hull_meV_per_atom": 57, "magnetic_order": "none"}, "notes_on_the_results": {"notes": ["Within 1.5 eV of the Fermi level the density of states, per eV and atom and averaged over about 0.1 eV, is highest (0.92) at −0.40 eV. It stays above half of that from −1.23 to +0.47 eV. Within 1.5 eV of the Fermi level it is lowest (0.17) at +0.75 eV."]}, "run_times": {"this_property": ["Our DFT code, r²SCAN single point with density of states, 2 runs (10 atoms, 8×8×8 k-mesh, 14×14×14 k-mesh for the density of states): 2.1 to 2.3 min each on 16 vCPUs (AMD EPYC).", "Of these, the runs added for the analysis of the shells (methods run: r²SCAN) used 34 vCPU-minutes.", "Of these, the runs added for the analysis of the Fermi level (methods run: r²SCAN) used 37 vCPU-minutes.", "A calculation may also rest on runs that weren't added for it."]}}